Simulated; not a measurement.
{"formula": "ZrS2", "space_group": "R-3m", "property": "Bader charges", "method": {"name": "r²SCAN+rVV10, with Bader's analysis of the density", "program": "our DFT code", "known_error": "In our tests on over 100 crystals, our DFT code's and VASP's mean charges of an element differed by 0.01 e in the median, and by about 0.3 e at most, in perchlorates, where our DFT code's match a calculation with all the electrons."}, "notes": ["A Bader charge is not an oxidation state: in a salt it's usually smaller, and in an alloy it also counts how the atoms share the space.", "Our own script averages the atoms' charges, and gives any maximum of the density on a bond between two like atoms of a non-metal or metalloid to those atoms.", "The remaining notes are on the crystal's structure and ground state.", "The gap in r²SCAN+rVV10 is typically 20 to 30% too narrow, by our tests."], "values": {"mean_charges_e": {"Zr": 2.19, "S": -1.1}, "mean_basin_volumes_Å3": {"Zr": 12.3, "S": 28.5}}, "structure": {"cell": {"a": 3.676, "c": 35.553}, "sites": [["Zr", "6c", 0, 0, 0.0824], ["S", "6c", 0, 0, 0.2104], ["S", "6c", 0, 0, 0.3752]], "relaxed_in": "r²SCAN+rVV10", "starting_structure": "a calculated one from the Alexandria database"}, "ground_state": {"method": "r²SCAN+rVV10", "program": "our DFT code", "energy_above_hull_meV_per_atom": 0, "magnetic_order": "none"}, "run_times": {"this_property": ["Our DFT code, r²SCAN+rVV10 single point with Bader charges (6 atoms, 338 k-points): 10 s on 4 vCPUs (AMD EPYC)."]}}